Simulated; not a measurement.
{"formula": "KCu6P2", "space_group": "P4/mmm", "property": "electric field gradients and quadrupole couplings", "method": {"name": "r²SCAN", "program": "dft", "known_error": "In our tests on 74 crystals, 83 quadrupole couplings of various elements lay typically 10% from the measured ones, and within 25% four times in five, though small ones can be far off."}, "caution": "Some of these results are doubtful; see the notes after them.", "structure": {"cell": {"a": 4.072, "c": 8.848}, "sites": [["K", "1a", 0, 0, 0], ["Cu", "1b", 0, 0, 0.5], ["Cu", "1d", 0.5, 0.5, 0.5], ["Cu", "4i", 0, 0.5, 0.3342], ["P", "2h", 0.5, 0.5, 0.2242]], "relaxed_in": "r²SCAN", "starting_structure": "a calculated one from the Alexandria database"}, "values": {"sites": null}, "ground_state": {"method": "r²SCAN", "program": "dft", "energy_above_hull_meV_per_atom": 21, "magnetic_order": "none"}, "notes_on_the_results": {"notes": ["The gradients are for atoms at rest. Vzz is the tensor's principal value of largest size, in 10²¹ V/m², and η its asymmetry. C_Q is the size of eQVzz/h, for ⁶³Cu, which has spin 3/2 and Q = −220 mb (Stone, IAEA, INDC(NDS)-0833, 2021). A site's number counts its element's sites in the structure's order. None is given as a value, since a gradient at Cu didn't settle.", "At Cu1, Vzz = +1.18 along c and η = 0, so ⁶³Cu has C_Q = 6.29 MHz and its NQR line at 3.15 MHz. A coarser mesh of k-points changes it by 6%.", "The gradient at Cu2 didn't settle, since its Vzz of about −0.14 changes by 0.05 on a coarser mesh of k-points.", "At Cu3, Vzz = −3.32 at right angles to c and η = 0.61, so ⁶³Cu has C_Q = 17.7 MHz and its NQR line at 9.37 MHz.", "By Löwdin's projections, Cu1's d orbitals hold 9.86 electrons, and dxy + dx²−y² − (dxz + dyz)/2 − dz² is −0.02, with z along the axis of Vzz; Cu3's d orbitals hold 9.74 electrons, and dxy + dx²−y² − (dxz + dyz)/2 − dz² is +0.09, with z along the axis of Vzz. These counts move charge from anions to cations, so they compare only between sites with like neighbours, and to about 0.03 electron. A positive imbalance makes Vzz more positive, but uneven p orbitals, which aren't counted, often outweigh it.", "Vzz at other sites: K −0.92, P +3.60.", "At another element's site that isn't called unsure, a coarser mesh of k-points may change the gradient by up to a quarter, or by 0.04 × 10²¹ V/m² where it is small."]}, "run_times": {"this_property": ["r²SCAN single point with electric field gradients (9 atoms, 2,700 k-points): 35 s on 16 vCPUs (Intel Xeon).", "r²SCAN single point with electric field gradients (9 atoms, 1,210 k-points): 34 s on 4 vCPUs (Intel Xeon).", "r²SCAN single point (9 atoms, 576 k-points): 34 s on 4 vCPUs (Intel Xeon).", "Together these used 14 vCPU-minutes."]}}